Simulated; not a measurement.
{"formula": "HfRuPdGa", "space_group": "I-4m2", "property": "plasma frequency and Fermi velocity", "method": {"name": "r²SCAN", "program": "The DFT code and BoltzTraP2 26.3.1", "known_error": "In our tests on 28 metals, its plasma frequencies missed the measured ones by 13% in the median and were mostly too high, most of all in the magnets Fe and FeSn, at 1.7 and 2.6 times the measured."}, "notes": ["BoltzTraP2 interpolated the bands from 301 irreducible k-points. The sums over the Fermi surface are at 300 K, without spin–orbit coupling. The plasma frequency is Drude's, unscreened. All electrons are taken to have one mean free path λ, which isn't calculated. Correlations that make electrons heavier are left out."], "caution": "Some of these results are doubtful; see the notes after them.", "structure": {"cell": {"a": 4.225, "c": 6.983}, "sites": [["Hf", "2a", 0, 0, 0], ["Ru", "2c", 0, 0.5, 0.25], ["Pd", "2d", 0, 0.5, 0.75], ["Ga", "2b", 0, 0, 0.5]], "relaxed_in": "r²SCAN", "starting_structure": "a calculated one from the Alexandria database"}, "values": {"plasma_frequency_eV": 4.79, "rms_fermi_velocity_1e5_m_per_s": 7.5, "resistivity_times_mean_free_path_1e-16_ohm_m2": 16.2, "lowest_plasma_frequency_eV": 1.74, "highest_plasma_frequency_eV": 7.92, "resistivity_times_mean_free_path_along_best_axis_1e-16_ohm_m2": 6.02, "resistivity_times_mean_free_path_along_worst_axis_1e-16_ohm_m2": 106}, "ground_state": {"method": "r²SCAN", "program": "dft", "energy_above_hull_meV_per_atom": 68, "magnetic_order": "none"}, "notes_on_the_results": {"notes": ["The plasma frequency is 1.74 eV in the ab plane and 7.92 along c, with a root mean square of 4.79. On their own k-mesh, these sums have 0.24 states per eV and atom at the Fermi level.", "The resistivity times λ is 106 × 10⁻¹⁶ Ω m² in the ab plane and 6.02 along c, with a harmonic mean of 16.2.", "Its free electrons move almost only along one direction. Such a metal often opens a gap by a Peierls distortion, which needs a larger cell or less symmetry than the relaxation allows."]}, "run_times": {"this_property": ["r²SCAN single point with band energies, 3 runs (4 atoms, 9×9×9 k-mesh): from 13 s (bands at 114 k-points) to 14 s (bands at 301 k-points) on 4 vCPUs (AMD EPYC), summing to 40 s.", "BoltzTraP2, band interpolation and Boltzmann transport, 2 runs (4 atoms, 4 bands): 8 s (114 irreducible k-points) and 8 s (301 irreducible k-points) on 4 vCPUs (Intel Xeon).", "Together these used 3.7 vCPU-minutes."]}}